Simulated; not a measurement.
{"formula": "C18H10CrN2O6", "space_group": "P-1", "property": "Bader charges", "method": {"name": "r²SCAN+rVV10, with Bader's analysis of the density", "program": "our DFT code", "known_error": "In our tests on over 100 crystals, our DFT code's and VASP's mean charges of an element differed by 0.01 e in the median, and by about 0.3 e at most, in perchlorates, where our DFT code's match a calculation with all the electrons."}, "notes": ["Sites are numbered by element in the order of the structure's list, and are given only where an element's atoms differ by 0.05 e or more.", "A Bader charge is not an oxidation state: in a salt it's usually smaller, and in an alloy it also counts how the atoms share the space.", "Our own script averages the atoms' charges, and gives any maximum of the density on a bond between two like atoms of a non-metal or metalloid to those atoms."], "caution": "The crystal's structure or ground state is in some doubt; see the notes after the results.", "values": {"mean_charges_e": {"N": -0.88, "H": 0.08, "Cr": 1.29, "C": 0.39, "O": -1.22}, "charges_of_unlike_sites_e": {"H1": 0.11, "H2": 0.08, "H3": 0.06, "H4": 0.07, "H5": 0.09, "H6": 0.09, "H7": 0.1, "H8": 0.06, "H9": 0.07, "H10": 0.06, "C1": 0.0, "C2": 0.03, "C3": 0.93, "C4": 0.34, "C5": 1.41, "C6": 0.96, "C7": 0.26, "C8": 0.4, "C9": 0.01, "C10": 0.9, "C11": 0.02, "C12": 0.92, "C13": -0.04, "C14": -0.02, "C15": -0.03, "C16": -0.02, "C17": -0.04, "C18": 0.93}, "mean_basin_volumes_Å3": {"N": 10.8, "H": 6.3, "Cr": 7.9, "C": 10.3, "O": 18.8}}, "structure": {"cell": {"a": 8.963, "b": 9.342, "c": 9.79, "alpha": 94.34, "beta": 92.75, "gamma": 98.84}, "sites": [["N", "2i", 0.1557, 0.2243, 0.2945], ["N", "2i", 0.1795, 0.1421, 0.403], ["H", "2i", 0.0699, 0.6579, 0.4831], ["H", "2i", 0.077, 0.6428, 0.842], ["H", "2i", 0.0728, 0.5164, 0.6981], ["H", "2i", 0.0861, 0.4877, 0.2], ["H", "2i", 0.3125, 0.7722, 0.2607], ["H", "2i", 0.3011, 0.0455, 0.6323], ["H", "2i", 0.326, 0.9775, 0.1512], ["H", "2i", 0.4051, 0.5881, 0.3941], ["H", "2i", 0.3903, 0.8591, 0.7653], ["H", "2i", 0.4413, 0.6289, 0.6482], ["Cr", "2i", 0.2422, 0.2466, 0.9819], ["C", "2i", -0.0047, 0.4172, 0.2429], ["C", "2i", 0.0105, 0.2901, 0.461], ["C", "2i", 0.0415, 0.2765, 0.9448], ["C", "2i", 0.0518, 0.3156, 0.333], ["C", "2i", 0.0822, 0.1746, 0.5106], ["C", "2i", 0.1757, 0.0538, 0.9082], ["C", "2i", 0.2112, 0.1698, 0.176], ["C", "2i", 0.249, 0.0291, 0.3544], ["C", "2i", 0.2687, 0.0461, 0.2168], ["C", "2i", 0.2845, 0.3195, 0.8147], ["C", "2i", 0.2996, 0.922, 0.4374], ["C", "2i", 0.3137, 0.4293, 0.0739], ["C", "2i", 0.3308, 0.7921, 0.371], ["C", "2i", 0.3231, 0.9454, 0.5802], ["C", "2i", 0.3818, 0.6878, 0.4466], ["C", "2i", 0.374, 0.8403, 0.6549], ["C", "2i", 0.403, 0.7113, 0.589], ["C", "2i", 0.439, 0.2021, 0.993], ["O", "2i", 0.0798, 0.7105, 0.0899], ["O", "2i", 0.0706, 0.1137, 0.6152], ["O", "2i", 0.136, 0.9355, 0.8661], ["O", "2i", 0.3113, 0.37, 0.7128], ["O", "2i", 0.3647, 0.5387, 0.1324], ["O", "2i", 0.4407, 0.8271, 1.0055]], "relaxed_in": "r²SCAN+rVV10", "starting_structure": "a measured one from the Crystallography Open Database"}, "ground_state": {"method": "r²SCAN+rVV10", "program": "our DFT code", "energy_above_hull_meV_per_atom": 376, "magnetic_order": "none"}, "notes_on_the_results": {"notes": ["The basins leave out 3% of the cell, where the density is under 0.001 electrons per bohr³.", "The remaining notes are on the crystal's structure and ground state.", "Its volume ends 7% smaller than in the measured structure from which it began. The calculation leaves out thermal and zero-point expansion.", "In our tests on crystals of molecules, so narrow a gap in r²SCAN+rVV10 was typically 25 to 40% narrower than HSE06's."]}, "run_times": {"this_property": ["Our DFT code, r²SCAN+rVV10 single point with Bader charges (74 atoms, 60 k-points): 66 s on 16 vCPUs (AMD EPYC)."]}}